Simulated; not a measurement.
{"fragment": "Al(CH3)2Cl", "formula": "AlC2H6Cl", "covered_by": "N(CH3)2*, 6 in the cell, or 4.4 a nm²", "face": "γ-TiAl(110)", "about": "Part of a network of reactions for the thermal atomic layer deposition of TiAl on itself. The slab was cut from the crystal at rev-vdW-DF2's lattice (a = 2.808, c = 4.064 Å), and is 8.4 Å thick, with its lowest 57% of atoms held and Al outermost. Its indices are those of the usual four-atom cell, whose a is √2 times that one. In rev-vdW-DF2 it had the lowest surface energy, by only 1 to 3%, of 8 endings of 5 low-index faces that aren't polar, each in its smallest cell, at chemical potentials midway between those of the film's equilibria with its two neighbouring solids. In rev-vdW-DF2's tests of this slab with Cl, CO and an adatom, a finer k-mesh than the energies' moved an energy of adsorption by up to 0.02 eV (1.3%), a wider cell (where the site was the same) by 0.02 eV (1.4%), and more held layers by 0.09 eV (6.0%), where the percentages are of those energies' mean size. The film is taken to be this form of the crystal, though it may grow in another, or be amorphous. The clean slab has no moment in rev-vdW-DF2, but r²SCAN+rVV10 has a magnetic state that is 5 meV an atom lower, which isn't used.", "method": "Plane-wave PAW DFT in our DFT code. rev-vdW-DF2 made the structures and vibrations, from starts that learned potentials proposed, and r²SCAN+rVV10, optB88-vdW and RPBE are single points on those structures. optB88-vdW is close kin to rev-vdW-DF2, so their agreement shows little. RPBE has no dispersion, so it binds large fragments too weakly, to the slab and to each other. A star marks what is adsorbed. Energies are electronic, with no zero-point energy unless they say so. PET-MAD ran with D3 dispersion. The slab is Al48Ti36, with its lowest 48 atoms held, in a cell of 1.37 nm² by 30 Å, with a dipole correction. Its k-mesh is 2×2 shifted for structures and 3×3 for energies, which are extrapolated from a Gaussian smearing of 0.2 eV. Each energy had a search for lower electronic states. rev-vdW-DF2's also tested for a magnet, and the other methods have spin only where it found one. In a bond or a structure the slab's atoms are marked (s) and the layer's (l), and z is from the slab's highest atom under the layer alone. Atoms count as bonded within 1.22 times the sum of their covalent radii plus 0.1 Å, and hollows of different stacking aren't told apart. Wavenumbers are with the slab held still, so by the reduced mass the stretch of a bond to one of its atoms is too low, by up to about half where that atom is much the lighter. The layer is held still too, so the stretch of a heavy atom's bond to one of its light atoms can be several times too low. The layer's copies are spectators, and whatever the equation names is added to them. Every structure has that same count, which stay whole on the slab but are arranged anew, and its energy is taken against the layer alone, as its own search arranged it, which needn't be the lowest way. What is added can squeeze the spectators into the rest of a small cell, which can cost more than on a wide face at this coverage. Only a metal atom that is added, bare or in a complex, may bond to spectators, and not if one of its ligands is their like. Any other bond to one counts as another species, and so as another step. Whether such a layer would form, or last at a process's temperature, isn't tested here.", "the_layer_alone_in_rev-vdW-DF2": {"copies_by_their_bonds": {"N to 2 Al": 4, "N to 1 Al": 2}}, "known_errors": ["Against 9 binding energies of H, O and small molecules on Ru, Rh and Ir, derived from measurements, the mean absolute error was 0.33 eV (29% of the mean size) in rev-vdW-DF2, 0.49 (43%) in r²SCAN+rVV10, 0.33 (29%) in optB88-vdW and 0.29 (25%) in RPBE. In rev-vdW-DF2, all of them were too strong. RPBE's error is mostly that of NH₃ and two alkanes, which it binds too weakly or not at all. In rev-vdW-DF2, 7 differences between them of over 0.2 eV (0.61 on average) were 25% off, and 100% had the right sign. So rev-vdW-DF2 missed our pass mark (0.2 eV and 25%, with differences under 50% off and 85% right in sign). Trends between faces are barely tested. No measured case had a halogen, a precursor or a large ligand, or was on Mo or a compound.", "In all 26 whole reactions that were checked against tabulated enthalpies (of metal halides, carbonyls and RuO₄), all four methods put the way from the gaseous precursor to the film too far uphill, by a mean 1.6 to 1.9 eV a molecule (47% to 57% of the mean size). Their spread doesn't show this error, and how it's shared among the steps is unknown.", "That check is of clean faces. Among spectators only two values were checked, water's binding among O on Ru and CO's barrier to burning among O on Rh (with 0.44 of a layer, against the measured 0.5), and the mean absolute error was 0.18 eV (20% of the mean size) in rev-vdW-DF2, 0.33 (37%) in r²SCAN+rVV10, 0.18 (21%) in optB88-vdW and 0.27 (30%) in RPBE. These are too few for a pass.", "A lower arrangement may exist. A fragment that is no step's reactant has seldom had such a start.", "Of 161 random states and tops on covered faces, a search twice as long from another seed found one lower by over 0.1 eV for 29 (18%), by 1.12 eV at most, and only a higher one for 25. It found one for 1 of the 2 that had none.", "In 14 random cases with no spin in the narrower cells, VASP's r²SCAN+rVV10 gave the saddles' heights over their two ends within 0.008 eV of this program's on average (1.0% of their mean size), and 0.04 eV at worst."], "search": "The learned potential PET-MAD relaxed 56 starts, and then 48 changes to the lowest. The starts brought the free molecule down onto the layer or into a hole in it, or took its poses from the clean face, so a lower form may lie behind a barrier. Some were set aside, as it broke up (4 starts); one of the slab's atoms left its site (3 starts); a spectator broke up (2 starts); two spectators came within bonding distance (1 start). Another learned potential relaxed the lowest again. DFT relaxed 5 of the proposed structures.", "reaction": "Al(CH3)2Cl(g) → Al(CH3)2Cl*", "its_energy_eV": {"covered": {"rev-vdW-DF2": -0.5, "r²SCAN+rVV10": -0.57, "optB88-vdW": -0.65, "RPBE": 0.14, "range": "0.79 eV, 170% of their mean size (0.15 eV without RPBE)", "signs": "differ, but only by RPBE's"}, "clean": {"rev-vdW-DF2": -1.3, "r²SCAN+rVV10": -1.48, "optB88-vdW": -1.29, "RPBE": -0.5}}, "rise_from_the_clean_face_eV": {"rev-vdW-DF2": 0.8, "r²SCAN+rVV10": 0.92, "optB88-vdW": 0.63, "RPBE": 0.64, "range": "0.29 eV, 39% of their mean size (0.29 eV without RPBE)", "signs": "agree"}, "in_rev-vdW-DF2": {"bonded": "it lies clear of the slab", "bonded_on_the_clean_face": "Al to 4 Al and 1 Ti; C to 1 Al; Cl to 1 Al", "bonds_to_the_slab_Å": "none, and the nearest contact is 4.80 Å", "own_bonds_Å": {"Al1–C2": 1.96, "Al1–C6": 1.95, "Al1–Cl10": 2.16}, "bader_charge_e": -0.02, "bader_charges_e": {"Al1": 2.26, "C2": -0.72, "C6": -0.72, "Cl10": -0.83}, "work_function_eV": {"the_layer_alone": 3.45, "with_it": 3.67}, "wavenumbers_cm-1": "16 25 42 57 85 90 100 114 162 165 181 410 574 589 620 677 696 719 1185 1186 1400 1401 1403 1405 2932 2934 2999 3002 3007 3018", "to_the_nearest_spectators_Å": ["Al1–H(l) 2.12", "Cl10–H(l) 2.90", "Cl10–H(l) 2.98"], "structure_Å": "Al1 0.00 0.00 5.22; C2 -0.86 -1.76 5.26; H3 -0.97 -2.19 4.25; H4 -1.86 -1.72 5.72; H5 -0.26 -2.48 5.84; C6 -0.66 1.63 6.08; H7 -0.15 2.52 5.71; H8 -0.49 1.58 7.17; H9 -1.75 1.76 5.93; Cl10 2.10 0.01 4.72; H(l) -0.57 0.53 3.25; H(l) 3.20 -1.85 2.80; H(l) 3.24 1.94 2.76"}, "notes": ["Al(CH3)2Cl* is bound differently on the clean face (Al to 4 Al and 1 Ti; C to 1 Al; Cl to 1 Al), so the two faces' values are of unlike states."], "run_times": ["a search for a fragment's layers with the learned potential PET-MAD (192 atoms): 5,707 s on 16 vCPUs (AMD EPYC).", "anneals by molecular dynamics, and relaxations with a learned potential, and not DFT (138 atoms): 104 s on one shared H100.", "relaxations with a learned potential, and not DFT, 2 runs (138 to 148 atoms): 2 s each on one shared H100.", "rev-vdW-DF2 relaxation of a slab in our DFT code, 9 runs (138 to 148 atoms): 97 to 381 s each on 16 vCPUs (AMD EPYC, Intel Xeon).", "rev-vdW-DF2 single point on a slab in our DFT code, with a search for lower electronic states, 5 runs (138 to 148 atoms): 31 to 531 s each on 16 vCPUs (AMD EPYC).", "a search for a fragment's poses with the learned potential PET-MAD (94 atoms): 450 s on 16 vCPUs (AMD EPYC).", "a search for a fragment's poses among spectators with the learned potential PET-MAD (148 atoms): 1,402 s on 16 vCPUs (AMD EPYC).", "r²SCAN+rVV10 single point on a slab in our DFT code, with a search for lower electronic states, 3 runs (138 to 148 atoms): 221 to 553 s each on 16 vCPUs (AMD EPYC, Intel Xeon).", "optB88-vdW single point on a slab in our DFT code, with a search for lower electronic states, 3 runs (138 to 148 atoms): 72 to 128 s each on 16 vCPUs (AMD EPYC, Intel Xeon).", "RPBE single point on a slab in our DFT code, with a search for lower electronic states, 3 runs (138 to 148 atoms): 51 to 84 s each on 16 vCPUs (AMD EPYC, Intel Xeon).", "rev-vdW-DF2 force constants of an adsorbate by finite differences in our DFT code, 2 runs (148 atoms): 540 to 614 s each on 16 vCPUs (AMD EPYC).", "rev-vdW-DF2 relaxation with a molecule's height held in our DFT code, with the learned potential PET-MAD choosing the steps (148 atoms): 403 s on 16 vCPUs (Intel Xeon)."]}